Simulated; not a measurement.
{"formula": "CsTlCu2I4", "space_group": "I222", "property": "relaxed structure and formation energy", "method": {"name": "r²SCAN+rVV10", "program": "our DFT code"}, "notes": ["A learned potential took the relaxation's first steps, and DFT finished it. No distortion of lower symmetry was looked for, except any that an order of spins or orbitals brings, so the crystal may be unstable against one.", "The values with spin–orbit coupling rest on a further run, with no atom moved. All the others leave it out. In our tests on six compounds, our DFT code and VASP differed by 0.01 eV per atom on average in the coupling's effect on the formation energy.", "The hull is built from a list of measured and predicted phases of these elements, in the same method. Most of those were relaxed by a learned potential and then loosely by DFT, which in a few left the potential's cell as it was.", "In our tests the cohesive energies of 22 transition metals missed by 0.4 eV per atom on average, and a compound carries its elements' errors in proportion.", "Without spin–orbit coupling, which lowers free atoms of Tl, Pb, Bi and Po, the cohesive energy is too high.", "The formation energy is relative to bcc Cs, hcp Tl, fcc Cu and solid I₂.", "Our list of phases has no other structure of this formula, so none was compared.", "r²SCAN binds monovalent Cu in halides too weakly against divalent Cu and the metal, by 0.3 to 0.5 eV for each Cu atom in our tests against measurement. So it makes the real CuCl, CuBr and CuI unstable, and halides with less Cu too stable.", "r²SCAN+rVV10 puts Cu's and Ag's filled d levels too high, so such a compound's gap is typically 1 to 2 eV too narrow, and can close.", "With spin–orbit coupling a gap in r²SCAN+rVV10 is usually too narrow, so it needn't be nearer the real one than the gap without."], "values": {"formation_energy_eV_per_atom": -0.635, "energy_above_hull_meV_per_atom": 100, "cohesive_energy_eV_per_atom": 2.79, "band_gap_eV": 2.75, "gap_is_direct": false, "least_direct_gap_eV": 2.82, "density_g_per_cm3": 5.18, "volume_Å3_per_atom": 38.98, "magnetic_order": "none", "formation_energy_with_spin_orbit_eV_per_atom": -0.603, "band_gap_with_spin_orbit_eV": 2.22, "least_direct_gap_with_spin_orbit_eV": 2.27, "dimensions_of_bonding": 3, "is_polar": false, "nearest_neighbours_Å": {"Cu–I": 2.43, "Tl–I": 3.47, "Cs–I": 3.72}, "neighbours": {"Cs": "8 I (4 at 3.72 and 4 at 3.84 Å) and 2 Tl at 4.24 Å [CsI₈ triangular dodecahedron]", "Tl": "8 I (4 at 3.47 and 4 at 4.06 Å) and 2 Cs at 4.24 Å", "Cu": "2 I at 2.43 Å and 1 Cu at 2.53 Å", "I": "1 Cu at 2.43 Å, 2 Tl at 3.47 and 4.06 Å and 2 Cs at 3.72 and 3.84 Å"}, "lowest_mixture_of_other_formulas": [{"formula": "Cs3Cu2I5", "space_group": "Pnma", "share_of_atoms": 0.417, "formation_energy_eV_per_atom": -1.163, "structure_is_from": "the Materials Project"}, {"formula": "Tl2CuI3", "space_group": "Pnnm", "share_of_atoms": 0.375, "formation_energy_eV_per_atom": -0.561, "structure_is_from": "the Materials Project"}, {"formula": "Cu4I5", "space_group": "I-4", "share_of_atoms": 0.188, "formation_energy_eV_per_atom": -0.215, "structure_is_from": "OQMD"}, {"formula": "Cu", "share_of_atoms": 0.021}], "energy_above_that_mixture_meV_per_atom": 100}, "structure": {"cell": {"a": 8.341, "b": 8.48, "c": 8.818}, "sites": [["Cs", "2a", 0, 0, 0], ["Tl", "2d", 0, 0.5, 0], ["Cu", "4h", 0.5, 0.3508, 0], ["I", "8k", 0.2044, 0.2129, 0.3135]], "relaxed_in": "r²SCAN+rVV10", "before_relaxation": {"source": "a calculated one from the Alexandria database", "space_group": "I222", "cell": {"a": 8.398, "b": 9.269, "c": 9.304}, "sites": [["Cs", "2a", 0, 0, 0], ["Tl", "2d", 0, 0.5, 0], ["Cu", "4h", 0.5, 0.3592, 0], ["I", "8k", 0.2067, 0.1929, 0.3218]]}}, "notes_on_the_results": {"notes": ["Through its 8 I, Tl shares corners with 8 Tl. That count leaves out Cs and Cu.", "No moments survive from a start with parallel spins.", "The band gap is indirect, from the zone-boundary point k = (0, 0, 1) to a point near k = (0, 0.25, 0.33). The least direct gap lies at a point near k = (0, 0, 0.44). Here k is in the reciprocal axes of the conventional cell."], "on_the_method": {"known_error": "On compounds with a large volume per atom in our tests, it missed measured formation enthalpies by 0.06 eV per atom and volumes by 1.7% on average. Its competing phases and elements may have used any of our builds. Put on one zero, their energies agreed within 0.13 meV per atom in nine of ten, but about one magnetic run in fifty ended in another state."}}, "run_times": {"relaxation_and_ground_state": ["The learned potential PET-MAD, first guess at the structure, which DFT may not use (8 atoms): 9 s on 4 vCPUs (Intel Xeon).", "Our DFT code, r²SCAN+rVV10 single point, 2 runs (8 atoms, 3×3×3 k-mesh): 13 s and 37 s (spin-polarised) on 4 vCPUs (Intel Xeon).", "Our DFT code, r²SCAN+rVV10 relaxation (8 atoms, 3×3×3 k-mesh, 8 steps): 35 s on 4 vCPUs (Intel Xeon).", "Our DFT code, r²SCAN+rVV10 relaxation (8 atoms, 5×5×5 k-mesh, 5 steps): 15 s on 16 vCPUs (Intel Xeon).", "Our DFT code, r²SCAN+rVV10 single point with band energies, 3 runs (8 atoms, 3×3×3 k-mesh): from 24 s (bands at 15 k-points) to 42 s (bands at 56 k-points) on 4 vCPUs (Intel Xeon), summing to 97 s.", "Our DFT code, r²SCAN+rVV10+SOC single point with band energies, 2 runs (8 atoms, 3×3×3 k-mesh): 15 s (with a search for the band edges over many further k-points) and 16 s (bands at 14 k-points) on 16 vCPUs (Intel Xeon).", "Together these used 25 vCPU-minutes."]}}